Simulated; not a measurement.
{"formula": "Ti9ZnAl2", "space_group": "P4/mmm", "property": "orbital make-up of the electronic states", "method": {"name": "r²SCAN, with Löwdin's projections of the states", "program": "our DFT code", "known_error": "In our tests on 61 crystals, our DFT code and VASP agreed within 0.05 eV on a centre and 1 point on a share nine times in ten, but another choice of orbitals often changes a share by 10 to 60% of itself, and typically moves a centre by 0.1 eV, or by 0.3 for an early metal's d and 0.7 for a metal's p."}, "notes": ["Our DFT code projects the states on free atoms' orbitals, made orthogonal by Löwdin's method, and our own script averages over energy, so counts and shares are approximate.", "A shell's centre is the mean energy of the middle 80% of its filled states, over all its element's atoms, and its marks are the means around their 10% and 90% points. Its count includes its share of the bonds, so a formally empty shell has one too.", "In our tests against measurement (in arXiv:1505.05245 and arXiv:2007.11150), r²SCAN put the d states of Zn and Cd 1.6 to 3.2 eV too high.", "Energies are from the Fermi level, and states are counted down to −17 eV. A shell may have gaps between its marks, so its centre is a mean and needn't be a level. Weight in a distant band can pull a mark far out, and the centre too.", "Densities of states are of both spins, and are converged to about 5%, except beside narrow peaks and in dips. Those at the Fermi level are averaged over about 0.1 eV, so beside a steep edge they take in its tail.", "The rest of the states lies in shells that aren't named, such as most elements' outer s, or in no orbital, as between the atoms. Most metals' empty p shells aren't projected on, so their neighbours' counts and shares take in part of that weight."], "caution": "The crystal's structure or ground state is in some doubt; see the notes after the results.", "values": {"filled_shells": {"Ti 3d": {"electrons_per_atom": 3.0, "centre_eV": -1.23, "lower_mark_eV": -3.1, "upper_mark_eV": -0.3}, "Zn 3d": {"electrons_per_atom": 9.9, "centre_eV": -7.01, "lower_mark_eV": -7.1, "upper_mark_eV": -6.9}, "Al 3p": {"electrons_per_atom": 2.7, "centre_eV": -2.46, "lower_mark_eV": -4.4, "upper_mark_eV": -1.1}}, "states_at_the_fermi_level_per_eV_per_atom": 0.89, "mean_states_per_eV_per_atom_in_ranges_from_the_fermi_level": {"−1.5 to 0 eV": 1.11, "−0.3 to 0 eV": 1.0, "0 to 0.3 eV": 0.79, "0 to 1.5 eV": 0.96}, "shares_at_the_fermi_level_percent": {"Ti 3d": 86, "Al 3p": 3, "the rest": 11}, "states_at_the_fermi_level_per_eV_per_atom_of_its_element": {"Ti 3d": 1.03, "Zn 3d": 0.015, "Al 3p": 0.15}}, "structure": {"cell": {"a": 4.046, "c": 12.055}, "sites": [["Ti", "1a", 0, 0, 0], ["Ti", "2e", 0, 0.5, 0.5], ["Ti", "2g", 0, 0, 0.3309], ["Ti", "4i", 0, 0.5, 0.1657], ["Zn", "1c", 0.5, 0.5, 0], ["Al", "2h", 0.5, 0.5, 0.332]], "relaxed_in": "r²SCAN", "starting_structure": "a calculated one from the Alexandria database"}, "ground_state": {"method": "r²SCAN", "program": "our DFT code", "energy_above_hull_meV_per_atom": 22, "magnetic_order": "antiferromagnetic"}, "notes_on_the_results": {"notes": ["Within 1.5 eV of the Fermi level the density of states, per eV and atom and averaged over about 0.1 eV, is highest (1.67) at the lower end of that range. Within 1.5 eV of the Fermi level it is lowest (0.31) at +1.30 eV.", "The remaining notes are on the crystal's structure and ground state.", "DFT often gives a metal weak moments that the real one lacks, so this one's may not be real."]}, "run_times": {"this_property": ["Our DFT code, r²SCAN single point with density of states (24 atoms, 243 k-points, 768-point k-mesh for the density of states, spin-polarised): 86 s on 16 vCPUs (AMD EPYC)."]}}